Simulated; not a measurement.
{"formula": "C20H13ClO3", "space_group": "P-1", "property": "orbital make-up of the electronic states", "method": {"name": "r²SCAN+rVV10, with Löwdin's projections of the states", "program": "our DFT code", "known_error": "In our tests on 61 crystals, our DFT code and VASP agreed within 0.05 eV on a centre and 1 point on a share nine times in ten, but another choice of orbitals often changes a share by 10 to 60% of itself, and typically moves a centre by 0.1 eV, or by 0.3 for an early metal's d and 0.7 for a metal's p."}, "notes": ["Our DFT code projects the states on free atoms' orbitals, made orthogonal by Löwdin's method, and our own script averages over energy, so counts and shares are approximate.", "A shell's centre is the mean energy of the middle 80% of its filled states, over all its element's atoms, and its marks are the means around their 10% and 90% points. Its count includes its share of the bonds, so a formally empty shell has one too.", "What a shell has below the lowest energy that is counted, as in the 2s bands of N, O and F, is left out, so its count can be short.", "Energies are from the valence-band top, and states are counted down to −12 eV. A shell may have gaps between its marks, so its centre is a mean and needn't be a level. Weight in a distant band can pull a mark far out, and the centre too.", "The shares of the highest filled and the lowest empty state are means over any states that are degenerate with them. Those within 0.3 eV can differ, since a flatter band nearby can outweigh that state.", "The rest of the states lies in shells that aren't named, such as most elements' outer s, or in no orbital, as between the atoms.", "The remaining notes are on the crystal's structure and ground state.", "In a crystal of molecules, the gap in r²SCAN+rVV10 was typically 35 to 45% narrower than by G₀W₀ in our tests."], "values": {"filled_shells": {"C 2p": {"electrons_per_atom": 2.8, "centre_eV": -4.43, "lower_mark_eV": -9.3, "upper_mark_eV": -0.6}, "H 1s": {"electrons_per_atom": 0.7, "centre_eV": -5.33, "lower_mark_eV": -9.4, "upper_mark_eV": -2.6}, "O 2p": {"electrons_per_atom": 4.5, "centre_eV": -3.65, "lower_mark_eV": -7.6, "upper_mark_eV": -0.4}, "Cl 3p": {"electrons_per_atom": 5.0, "centre_eV": -2.71, "lower_mark_eV": -6.1, "upper_mark_eV": -0.9}}, "shares_within_0.3_eV_of_the_valence_band_top_percent": {"C 2p": 58, "O 2p": 30, "Cl 3p": 9, "H 1s": 1, "the rest": 2}, "shares_within_0.3_eV_of_the_conduction_band_bottom_percent": {"C 2p": 76, "O 2p": 19, "the rest": 4}, "shares_of_the_highest_filled_state_percent": {"C 2p": 63, "O 2p": 20, "Cl 3p": 16, "the rest": 2}, "shares_of_the_lowest_empty_state_percent": {"C 2p": 76, "O 2p": 20, "the rest": 4}}, "structure": {"cell": {"a": 9.039, "b": 9.703, "c": 9.666, "alpha": 96.21, "beta": 113.29, "gamma": 101.72}, "sites": [["C", "2i", 0.0398, 0.4524, 0.1627], ["C", "2i", 0.0584, 0.8377, 0.8362], ["C", "2i", 0.1031, 0.222, 0.1795], ["C", "2i", 0.122, 0.6087, 0.8579], ["C", "2i", 0.1073, 0.3629, 0.5827], ["C", "2i", 0.1246, 0.2817, 0.696], ["C", "2i", 0.1498, 0.368, 0.1775], ["C", "2i", 0.17, 0.7539, 0.8581], ["C", "2i", 0.213, 0.125, 0.182], ["C", "2i", 0.2158, 0.0574, 0.4262], ["C", "2i", 0.2397, 0.0286, 0.2927], ["C", "2i", 0.2473, 0.4567, 0.586], ["C", "2i", 0.256, 0.9718, 0.5343], ["C", "2i", 0.3029, 0.9126, 0.2682], ["C", "2i", 0.2819, 0.2933, 0.8118], ["C", "2i", 0.3186, 0.8565, 0.5092], ["C", "2i", 0.341, 0.8264, 0.3757], ["C", "2i", 0.4056, 0.4686, 0.7019], ["C", "2i", 0.4224, 0.3858, 0.8141], ["C", "2i", 0.4485, 0.4328, 0.301], ["H", "2i", -0.0154, 0.3528, 0.492], ["H", "2i", 0.015, 0.2095, 0.694], ["H", "2i", 0.0816, 0.566, 0.1658], ["H", "2i", 0.0984, 0.9511, 0.8375], ["H", "2i", 0.1716, 0.1495, 0.4476], ["H", "2i", 0.2092, 0.5438, 0.8729], ["H", "2i", 0.2364, 0.5205, 0.4988], ["H", "2i", 0.2418, 0.9965, 0.6398], ["H", "2i", 0.3251, 0.8944, 0.1663], ["H", "2i", 0.2949, 0.2316, 0.9009], ["H", "2i", 0.354, 0.7917, 0.595], ["H", "2i", 0.3934, 0.7383, 0.3594], ["H", "2i", 0.455, 0.606, 0.0968], ["O", "2i", 0.2743, 0.1246, 0.0896], ["O", "2i", 0.3028, 0.4384, 0.185], ["O", "2i", 0.4526, 0.3576, 0.3933], ["Cl", "2i", 0.3739, 0.8306, 0.8885]], "relaxed_in": "r²SCAN+rVV10", "starting_structure": "a measured one from the Crystallography Open Database"}, "ground_state": {"method": "r²SCAN+rVV10", "program": "our DFT code", "energy_above_hull_meV_per_atom": 232, "magnetic_order": "none"}, "notes_on_the_results": {"notes": ["The remaining notes are on the crystal's structure and ground state.", "Its volume ends 7% smaller than in the measured structure from which it began. The calculation leaves out thermal and zero-point expansion."]}, "run_times": {"this_property": ["Our DFT code, r²SCAN+rVV10 single point with density of states (74 atoms, 36 k-points, 294-point k-mesh for the density of states): 5.9 min on 16 vCPUs (Intel Xeon)."]}}